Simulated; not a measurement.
{"formula": "Cu3Al14S24", "space_group": "Cm", "property": "orbital make-up of the electronic states", "method": {"name": "r²SCAN, with Löwdin's projections of the states", "program": "our DFT code", "known_error": "In our tests on 61 crystals, our DFT code and VASP agreed within 0.05 eV on a centre and 1 point on a share nine times in ten, but another choice of orbitals often changes a share by 10 to 60% of itself, and typically moves a centre by 0.1 eV, or by 0.3 for an early metal's d and 0.7 for a metal's p."}, "notes": ["Our DFT code projects the states on free atoms' orbitals, made orthogonal by Löwdin's method, and our own script averages over energy, so counts and shares are approximate.", "A shell's centre is the mean energy of the middle 80% of its filled states, over all its element's atoms, and its marks are the means around their 10% and 90% points. Its count includes its share of the bonds, so a formally empty shell has one too.", "Energies are from the Fermi level, and states are counted down to −12 eV, or −17 for Al 3p and S 3p. A shell may have gaps between its marks, so its centre is a mean and needn't be a level. Weight in a distant band can pull a mark far out, and the centre too.", "Densities of states are of both spins, and are converged to about 5%, except beside narrow peaks and in dips. Those at the Fermi level are averaged over about 0.1 eV, so beside a steep edge they take in its tail.", "The rest of the states lies in shells that aren't named, such as most elements' outer s, or in no orbital, as between the atoms. Most metals' empty p shells aren't projected on, so their neighbours' counts and shares take in part of that weight.", "The remaining notes are on the crystal's structure and ground state.", "r²SCAN can give a metal moments that are too large, or that the real one lacks, and can choose the wrong order."], "values": {"filled_shells": {"Cu 3d": {"electrons_per_atom": 9.6, "centre_eV": -1.88, "lower_mark_eV": -3.6, "upper_mark_eV": -0.4}, "Al 3p": {"electrons_per_atom": 1.7, "centre_eV": null, "lower_mark_eV": null, "upper_mark_eV": -2.2}, "S 3p": {"electrons_per_atom": 4.7, "centre_eV": -3.17, "lower_mark_eV": -6.0, "upper_mark_eV": -0.9}}, "states_at_the_fermi_level_per_eV_per_atom": 0.21, "mean_states_per_eV_per_atom_in_ranges_from_the_fermi_level": {"−1.5 to 0 eV": 0.59, "−0.3 to 0 eV": 0.49, "0 to 0.3 eV": 0.11, "0 to 1.5 eV": 0.05}, "shares_at_the_fermi_level_percent": {"S 3p": 63, "Cu 3d": 31, "Al 3p": 2, "the rest": 4}, "states_at_the_fermi_level_per_eV_per_atom_of_its_element": {"Cu 3d": 0.87, "Al 3p": 0.011, "S 3p": 0.22}}, "structure": {"cell": {"a": 12.093, "b": 7.053, "c": 17.252, "beta": 90.33}, "sites": [["Cu", "2a", 0, 0, 0], ["Cu", "2a", 0.3276, 0, 0.3386], ["Cu", "2a", 0.665, 0, 0.6762], ["Al", "2a", 0.1715, 0, 0.5501], ["Al", "2a", 0.3211, 0, 0.0858], ["Al", "2a", 0.337, 0, 0.7132], ["Al", "2a", 0.6561, 0, 0.0386], ["Al", "2a", 0.6607, 0, 0.4211], ["Al", "2a", 0.833, 0, 0.2147], ["Al", "2a", 0.9902, 0, 0.7554], ["Al", "2a", 0.9945, 0, 0.3732], ["Al", "4b", 0.0719, 0.2393, 0.2139], ["Al", "4b", 0.2489, 0.254, 0.8802], ["Al", "4b", 0.4096, 0.2393, 0.549], ["S", "2a", 0.1512, 0, 0.2929], ["S", "2a", 0.1747, 0, 0.7978], ["S", "2a", 0.3289, 0, 0.9572], ["S", "2a", 0.3296, 0, 0.4704], ["S", "2a", 0.4907, 0, 0.6264], ["S", "2a", 0.5014, 0, 0.1319], ["S", "2a", 0.659, 0, 0.2885], ["S", "2a", 0.6757, 0, 0.8024], ["S", "2a", 0.82, 0, 0.9627], ["S", "2a", 0.8393, 0, 0.4654], ["S", "2a", 0.9918, 0, 0.1352], ["S", "2a", 0.9971, 0, 0.6203], ["S", "4b", 0.0738, 0.2327, 0.4652], ["S", "4b", 0.089, 0.2574, 0.9598], ["S", "4b", 0.236, 0.2684, 0.1332], ["S", "4b", 0.2526, 0.2343, 0.6288], ["S", "4b", 0.4119, 0.2343, 0.7994], ["S", "4b", 0.4142, 0.2641, 0.2937]], "relaxed_in": "r²SCAN", "starting_structure": "a calculated one from the Materials Project"}, "ground_state": {"method": "r²SCAN", "program": "our DFT code", "energy_above_hull_meV_per_atom": 56, "magnetic_order": "antiferromagnetic"}, "notes_on_the_results": {"notes": ["Part of Al 3p lies far down, among the s bands, which pull its lower mark down to −13.8 eV, and can pull its centre too, which comes out at −7.16 eV, so neither is given as a value.", "Within 1.5 eV of the Fermi level the density of states, per eV and atom and averaged over about 0.1 eV, is highest (0.91) at the lower end of that range. Within 1.5 eV of the Fermi level it is lowest (0.000) at +1.35 eV.", "The remaining notes are on the crystal's structure and ground state.", "The ground state's Fermi level lies about 0.6 eV below a gap of about 1.5 eV, with 6 holes between them for every 82 atoms."]}, "run_times": {"this_property": ["Our DFT code, r²SCAN single point with density of states (82 atoms, 45 k-points, 240-point k-mesh for the density of states, spin-polarised): 45 min on 16 vCPUs (AMD EPYC)."]}}